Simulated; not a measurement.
{"formula": "Ba2GaN", "space_group": "Pnma", "property": "orbital make-up of the electronic states", "method": {"name": "r²SCAN+rVV10, with Löwdin's projections of the states", "program": "our DFT code", "known_error": "In our tests on 61 crystals, our DFT code and VASP agreed within 0.05 eV on a centre and 1 point on a share nine times in ten, but another choice of orbitals often changes a share by 10 to 60% of itself, and typically moves a centre by 0.1 eV, or by 0.3 for an early metal's d and 0.7 for a metal's p."}, "notes": ["Our DFT code projects the states on free atoms' orbitals, made orthogonal by Löwdin's method, and our own script averages over energy, so counts and shares are approximate.", "A shell's centre is the mean energy of the middle 80% of its filled states, over all its element's atoms, and its marks are the means around their 10% and 90% points. Its count includes its share of the bonds, so a formally empty shell has one too.", "What a shell has below the lowest energy that is counted, as in the 2s bands of N, O and F, is left out, so its count can be short.", "Energies are from the Fermi level, and states are counted down to −12 eV, or −17 for Ba 5p and Ga 4s. A shell may have gaps between its marks, so its centre is a mean and needn't be a level. Weight in a distant band can pull a mark far out, and the centre too.", "Densities of states are of both spins, and are converged to about 5%, except beside narrow peaks and in dips. Those at the Fermi level are averaged over about 0.1 eV, so beside a steep edge they take in its tail.", "The rest of the states lies in shells that aren't named, such as most elements' outer s, or in no orbital, as between the atoms. Most metals' empty p shells aren't projected on, so their neighbours' counts and shares take in part of that weight.", "The empty d shell of Ba is projected on for the shares, and not for the counts.", "The d shell of Ba is wide enough to take in part of the neighbours' states, so its weight at the Fermi level can be too high.", "These states are calculated without spin–orbit coupling, which would split Ba 5p."], "values": {"filled_shells": {"Ba 5p": {"electrons_per_atom": 5.9, "centre_eV": -13.68, "lower_mark_eV": -14.4, "upper_mark_eV": -12.7}, "Ga 4s": {"electrons_per_atom": 1.5, "centre_eV": -5.48, "lower_mark_eV": -10.2, "upper_mark_eV": -2.7}, "Ga 4p": {"electrons_per_atom": 2.2, "centre_eV": -1.47, "lower_mark_eV": -2.8, "upper_mark_eV": -0.3}, "N 2p": {"electrons_per_atom": 4.5, "centre_eV": -2.34, "lower_mark_eV": -4.5, "upper_mark_eV": -1.3}}, "states_at_the_fermi_level_per_eV_per_atom": 0.37, "mean_states_per_eV_per_atom_in_ranges_from_the_fermi_level": {"−1.5 to 0 eV": 0.33, "−0.3 to 0 eV": 0.45, "0 to 0.3 eV": 0.68, "0 to 1.5 eV": 0.46}, "shares_at_the_fermi_level_percent": {"Ba 5d": 46, "Ga 4p": 35, "N 2p": 10, "Ga 4s": 1, "the rest": 8}, "states_at_the_fermi_level_per_eV_per_atom_of_its_element": {"Ba 5d": 0.34, "Ga 4s": 0.013, "Ga 4p": 0.53, "N 2p": 0.15}}, "structure": {"cell": {"a": 7.659, "b": 5.71, "c": 10.379}, "sites": [["Ba", "4c", 0.036, 0.25, 0.2096], ["Ba", "4c", 0.1553, 0.25, 0.5731], ["Ga", "4c", 0.2181, 0.25, 0.91], ["N", "4c", 0.3416, 0.25, 0.0682]], "relaxed_in": "r²SCAN+rVV10", "starting_structure": "a calculated one from the Alexandria database"}, "ground_state": {"method": "r²SCAN+rVV10", "program": "our DFT code", "energy_above_hull_meV_per_atom": 22, "magnetic_order": "none"}, "notes_on_the_results": {"notes": ["Within 1.5 eV of the Fermi level the density of states, per eV and atom and averaged over about 0.1 eV, is highest (0.88) at +0.30 eV. It stays above half of that from +0.03 to +0.62 eV. Unaveraged, it is under 0.002, as in a gap or a very light band, from about −1.58 to −0.83 eV."]}, "run_times": {"this_property": ["Our DFT code, r²SCAN+rVV10 single point with density of states, 2 runs (16 atoms, 120 k-points, 756-point k-mesh for the density of states): 69 to 75 s each on 16 vCPUs (AMD EPYC).", "Of these, the runs added for the analysis of the shells (methods run: r²SCAN+rVV10) used 18 vCPU-minutes.", "Of these, the runs added for the analysis of the Fermi level (methods run: r²SCAN+rVV10) used 20 vCPU-minutes.", "A calculation may also rest on runs that weren't added for it."]}}